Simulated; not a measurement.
{"material": "CuAu(101) on N-ended Ta₂N(11−21) (ε-Fe₂N structure)", "family": "metal films on conducting carbides and nitrides", "design": {"metal": "CuAu(101)", "substrate": "Ta2N(11-21):N"}, "interface": "CuAu(101) on N-ended Ta₂N(11−21) (ε-Fe₂N structure)", "metal_structure": "L1₀", "model": "A clean film on a clean face, at 0 K. It is strained to a common cell with at least six of its atoms to a layer, and never to a smaller one or a multiple of that, even where the two lattices match, so it usually meets the face at many different sites. The work of adhesion is the work to part them, or twice the metal's surface energy if that is less. The contact angle follows from it by the Young–Dupré equation.", "method": "r²SCAN+rVV10 with PAW at 450 eV, in the DFT code. The learned potential PET-MAD searched for the face's reconstruction and the film's placing, and DFT relaxed the lowest that it found, with the ceramic's lower half held and the film's outer layers rigid. There is no dipole correction. Each material's crystal and surface energy, and an insulator's band edges, were calculated once beforehand, and aren't among this design's timed runs.", "check_against_measurements": {"summary": "The work of adhesion was compared with published wetting, mostly read at second hand (Samsonov 1980, Xiao 1996, Nicholas 1998, Frage 2002, and others). Nearly all is of liquid drops, whose works were divided by 0.78, the median ratio of the liquids' measured tensions to the calculated surface energies. Only six pairs on these crystals were scored, too few for a verdict. Changes between Ag, Cu, Co and Ni on TiN were 0.89 J/m² off, against 1.68 for predicting none. The one change of substrate was 2.7 J/m² off, against a single doubtful angle for Co on ZrN, so the least change is supported only for a change of metal. On TiN and TiC, Ag, Cu, Co and Sn came out 0.5 to 1.2 J/m² too high. Pairs that reacted in the laboratory or were disputed were left out, though some are allowed here, such as Co on TiC. The angle was not scored, and the height is unchecked. Those six are all on the rock salt structure. Two that were found later, Cu on Mo₂C and Ag on Ti₂SnC, were missed by 0.1 and 0.2 J/m². The second was calculated to wet fully, so its value is just twice silver's surface energy. The other structures are unchecked, as are films of Sb, Bi and compounds.", "properties": {"work of adhesion": {"bar": "missed, with an error in a change of 1.30 J/m² where at most 0.45 was allowed, on 4 independent changes where 8 were needed", "least_change_taken_as_resolved": "1.5 J/m²"}}}, "warnings": ["This face's ending names its highest atoms, or an ionic crystal's highest cation, which needn't make up its whole outer plane.", "The film is perfectly ordered, and none of its elements is let gather at a face. Its contact angle is only formal."], "work_of_adhesion_J_per_m2": 2.03, "work_to_part_J_per_m2": 2.03, "work_to_part_before_sides_relax_J_per_m2": 2.52, "work_to_part_by_PET_MAD_J_per_m2": 1.54, "given_back_as_sides_relax_J_per_m2": {"film": 0.13, "ceramic": 0.36}, "contact_angle_degrees": 64, "metal_surface_energy_J_per_m2": 1.41, "ceramic_surface_energy_mean_of_both_faces_J_per_m2": 2.89, "first_layer_above_highest_ceramic_atom_angstrom": 1.65, "first_layer_to_nearest_ceramic_atom": {"Au–Ta": {"least_angstrom": 2.82, "mean_angstrom": 2.88, "film_atoms": 4, "film_atoms_near_the_least": 4, "near_means_within_angstrom": 0.35}, "Au–N": {"least_angstrom": 2.93, "mean_angstrom": 2.99, "film_atoms": 4, "film_atoms_near_the_least": 4, "near_means_within_angstrom": 0.35}, "Cu–Ta": {"least_angstrom": 2.67, "mean_angstrom": 2.89, "film_atoms": 4, "film_atoms_near_the_least": 3, "near_means_within_angstrom": 0.35}, "Cu–N": {"least_angstrom": 1.89, "mean_angstrom": 2.27, "film_atoms": 4, "film_atoms_near_the_least": 3, "near_means_within_angstrom": 0.35}}, "in_the_top_angstrom_of_a_cell_of_the_bare_face": "4 N and 3 Ta", "area_angstrom2": 51.1, "film_principal_strains": [0.0078, -0.0188], "angle_as_laid_between_film_shortest_in_plane_bond_and_face_shortest_repeat_degrees": 19.3, "k_mesh": [4, 4, 1], "crystals": ["Ta₂N is indexed in P-31m, with a = 5.279 Å, c = 4.921 Å, as DFT relaxed it. It started from the Materials Project's entry mp-1079438, which PET-MAD relaxed first.", "CuAu is indexed in P4/mmm, with a = 2.845 Å, c = 3.533 Å, as DFT relaxed it. It started from the Crystallography Open Database's entry 9004223, which PET-MAD relaxed first."], "structure_relaxed_by_PET_MAD": {"cell_angstrom": [[7.217, 0.0, 0.0], [1.424, 7.075, 0.0], [0.0, 0.0, 27.656]], "elements": ["Ta", "Ta", "Ta", "N", "Ta", "Ta", "Ta", "N", "N", "Ta", "Ta", "Ta", "N", "Ta", "Ta", "Ta", "N", "N", "Ta", "Ta", "Ta", "N", "Ta", "Ta", "Ta", "N", "N", "Ta", "Ta", "Ta", "N", "Ta", "Ta", "Ta", "N", "N", "Cu", "Cu", "Cu", "Cu", "Au", "Au", "Au", "Au", "Cu", "Cu", "Cu", "Cu", "Au", "Au", "Au", "Au", "Cu", "Cu", "Cu", "Cu", "Au", "Au", "Au", "Au", "Cu", "Cu", "Cu", "Cu", "Au", "Au", "Au", "Au"], "positions_angstrom": [[5.106, 4.09, 5.674], [3.019, 6.564, 5.656], [6.937, 1.785, 5.663], [1.862, 1.575, 5.519], [2.045, 3.654, 5.948], [3.994, 1.327, 5.938], [7.42, 6.055, 5.875], [7.181, 3.943, 5.5], [3.555, 4.91, 6.831], [1.729, 1.43, 7.822], [7.042, 3.779, 7.852], [5.095, 6.152, 7.803], [7.208, 5.921, 7.96], [5.968, 0.986, 8.215], [2.098, 5.686, 8.199], [4.06, 3.332, 8.212], [3.608, 6.893, 9.187], [7.47, 2.177, 9.187], [7.066, 5.789, 10.151], [3.644, 1.084, 10.204], [1.71, 3.395, 10.186], [3.838, 3.181, 10.399], [4.102, 5.277, 10.497], [5.974, 2.865, 10.605], [0.672, 0.519, 10.508], [7.608, 4.161, 13.605], [5.636, 6.584, 11.518], [3.672, 2.957, 12.579], [1.745, 5.337, 12.714], [5.724, 0.615, 12.56], [0.61, 0.356, 12.611], [0.875, 2.447, 12.777], [2.66, 0.086, 12.912], [5.978, 4.859, 12.775], [4.139, 1.329, 13.697], [3.817, 5.063, 12.638], [12.012, 7.623, 15.481], [14.098, 9.372, 15.003], [8.941, 11.052, 15.497], [9.877, 5.908, 15.409], [7.353, 6.644, 15.31], [9.426, 8.463, 15.435], [11.49, 10.38, 15.41], [13.697, 12.054, 15.448], [13.139, 6.202, 17.652], [8.024, 7.917, 17.653], [10.2, 9.708, 17.689], [12.366, 11.48, 17.701], [12.743, 8.859, 17.667], [7.665, 10.574, 17.681], [9.842, 12.36, 17.679], [10.596, 7.062, 17.704], [11.401, 8.259, 19.94], [13.561, 10.028, 19.94], [8.505, 11.796, 19.94], [9.241, 6.49, 19.94], [13.929, 7.375, 19.94], [8.873, 9.143, 19.94], [11.033, 10.912, 19.94], [11.769, 5.606, 19.94], [12.54, 6.867, 22.156], [7.484, 8.636, 22.156], [9.644, 10.404, 22.156], [11.804, 12.173, 22.156], [12.172, 9.52, 22.156], [14.333, 11.289, 22.156], [7.852, 5.983, 22.156], [10.012, 7.752, 22.156]]}, "structure_relaxed_by_DFT": {"cell_angstrom": [[7.217, 0.0, 0.0], [1.424, 7.075, 0.0], [0.0, 0.0, 27.656]], "elements": ["Ta", "Ta", "Ta", "N", "Ta", "Ta", "Ta", "N", "N", "Ta", "Ta", "Ta", "N", "Ta", "Ta", "Ta", "N", "N", "Ta", "Ta", "Ta", "N", "Ta", "Ta", "Ta", "N", "N", "Ta", "Ta", "Ta", "N", "Ta", "Ta", "Ta", "N", "N", "Cu", "Cu", "Cu", "Cu", "Au", "Au", "Au", "Au", "Cu", "Cu", "Cu", "Cu", "Au", "Au", "Au", "Au", "Cu", "Cu", "Cu", "Cu", "Au", "Au", "Au", "Au", "Cu", "Cu", "Cu", "Cu", "Au", "Au", "Au", "Au"], "positions_angstrom": [[5.106, 4.09, 5.674], [3.019, 6.564, 5.656], [6.937, 1.785, 5.663], [1.862, 1.575, 5.519], [2.045, 3.654, 5.948], [3.994, 1.327, 5.938], [7.42, 6.055, 5.875], [7.181, 3.943, 5.5], [3.555, 4.91, 6.831], [1.729, 1.43, 7.822], [7.042, 3.779, 7.852], [5.095, 6.152, 7.803], [7.208, 5.921, 7.96], [5.968, 0.986, 8.215], [2.098, 5.686, 8.199], [4.06, 3.332, 8.212], [3.608, 6.893, 9.187], [7.47, 2.177, 9.187], [7.055, 5.793, 10.133], [3.662, 1.075, 10.192], [1.712, 3.4, 10.175], [3.83, 3.18, 10.417], [4.095, 5.282, 10.501], [5.969, 2.881, 10.578], [0.687, 0.536, 10.524], [7.606, 4.217, 13.584], [5.639, 6.588, 11.506], [3.664, 2.977, 12.586], [1.762, 5.366, 12.736], [5.704, 0.652, 12.537], [0.605, 0.37, 12.618], [0.834, 2.476, 12.784], [2.646, 0.108, 12.906], [5.969, 4.853, 12.725], [4.141, 1.335, 13.676], [3.822, 5.095, 12.6], [11.999, 7.65, 15.441], [14.068, 9.39, 14.929], [8.923, 11.102, 15.462], [9.891, 5.977, 15.326], [7.347, 6.689, 15.295], [9.406, 8.523, 15.411], [11.464, 10.43, 15.344], [13.697, 12.064, 15.391], [13.155, 6.206, 17.582], [8.038, 7.919, 17.605], [10.225, 9.718, 17.623], [12.38, 11.48, 17.632], [12.761, 8.867, 17.594], [7.675, 10.585, 17.626], [9.87, 12.363, 17.6], [10.611, 7.069, 17.641], [11.403, 8.275, 19.841], [13.563, 10.044, 19.841], [8.507, 11.813, 19.841], [9.243, 6.507, 19.841], [13.931, 7.391, 19.841], [8.875, 9.16, 19.841], [11.035, 10.928, 19.841], [11.771, 5.622, 19.841], [12.542, 6.884, 22.057], [7.486, 8.652, 22.057], [9.646, 10.421, 22.057], [11.806, 12.19, 22.057], [12.174, 9.537, 22.057], [14.335, 11.305, 22.057], [7.854, 5.999, 22.057], [10.014, 7.768, 22.057]]}, "run_times": ["search of a film's placings with PET-MAD (68 atoms): 50 s on 16 vCPUs (AMD EPYC).", "r²SCAN+rVV10 relaxation of a slab, 5 runs (32 to 68 atoms): 41 to 170 s each on 16 vCPUs (AMD EPYC, Intel Xeon)."]}